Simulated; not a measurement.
{"material": "amorphous Hf₅₂Sc₂₄Si₁₇Al₇ oxynitride with 50% N", "nominal_atomic_percent": {"Al": 2.83, "Hf": 21.0, "N": 29.81, "O": 29.81, "Sc": 9.69, "Si": 6.87}, "how_its_cells_were_made": "The learned potential PET-MAD-S 1.6 cooled 6 melts of about 102 atoms (starting temperature 4300 to 4500 K) at 94 to 300 K/ps, with its pressure corrected to DFT's, to 45% of their starting temperature, and then to 300 K in a few ps. VASP, in r²SCAN+rVV10 without spin, then relaxed each glass's atoms and volume at 0 K. Springs kept the hot anions from pairing. So fast a quench leaves more disorder than a real glass has, and the composition may really crystallise or unmix.", "cell": "Number 2 of 6. One cell's values scatter about the glass's.", "atoms_in_the_cell": {"Al": 3, "Hf": 22, "N": 31, "O": 31, "Sc": 10, "Si": 7}, "structure": {"method": "A learned potential's quench, last relaxed in r²SCAN+rVV10 by our DFT code.", "cubic_cell_side_angstrom": 10.851, "positions_angstrom": {"Al": [[8.21, 4.23, 5.21], [1.31, 3.32, 5.09], [2.86, 0.26, 5.17]], "Hf": [[2.92, 2.42, 2.86], [3.55, 5.63, 3.64], [1.21, 5.43, 1.79], [6.49, 4.71, 3.01], [5.19, 0.51, 9.87], [10.61, 5.85, 6.24], [9.0, 6.12, 1.19], [10.52, 0.13, 4.83], [4.12, 7.4, 1.18], [6.75, 8.86, 10.38], [7.37, 1.58, 4.56], [10.42, 8.84, 9.9], [8.33, 10.76, 1.81], [6.59, 7.96, 3.12], [9.58, 2.79, 7.99], [8.67, 6.27, 8.67], [2.04, 9.27, 2.9], [2.65, 9.4, 9.62], [9.8, 8.14, 3.86], [3.25, 2.35, 8.12], [4.89, 10.5, 2.36], [3.4, 5.0, 10.38]], "N": [[2.81, 2.2, 5.12], [0.8, 9.87, 8.55], [5.27, 1.47, 8.06], [5.19, 6.49, 2.91], [3.28, 5.23, 1.54], [5.89, 8.76, 1.4], [7.0, 5.08, 8.82], [3.7, 3.05, 9.94], [4.24, 3.83, 6.77], [4.99, 9.35, 9.5], [1.48, 4.6, 6.4], [10.06, 4.77, 8.26], [8.48, 8.99, 8.87], [3.04, 5.66, 8.4], [6.75, 5.31, 5.08], [4.53, 3.75, 3.68], [8.61, 6.66, 6.72], [5.55, 1.83, 5.42], [3.03, 0.6, 9.7], [5.95, 7.62, 6.85], [7.27, 4.53, 0.83], [1.8, 2.02, 1.16], [7.92, 3.27, 3.59], [5.12, 6.3, 10.46], [7.0, 0.07, 10.79], [3.11, 0.29, 3.32], [9.52, 10.28, 0.18], [8.16, 2.9, 6.46], [0.12, 9.78, 3.26], [1.49, 4.06, 3.34], [1.3, 10.84, 6.13]], "O": [[2.37, 7.22, 2.65], [9.84, 4.73, 4.76], [0.33, 7.26, 7.76], [9.87, 0.75, 7.44], [1.36, 4.94, 10.69], [9.47, 1.7, 1.7], [9.83, 9.3, 5.73], [7.65, 6.89, 10.62], [3.43, 9.35, 1.36], [10.84, 2.17, 4.66], [0.4, 7.27, 5.03], [10.54, 6.85, 2.32], [1.15, 9.59, 0.25], [5.24, 9.23, 4.0], [3.51, 6.29, 5.65], [6.58, 0.72, 2.75], [3.08, 8.48, 7.62], [7.9, 6.31, 2.81], [4.42, 1.32, 1.0], [4.22, 10.57, 6.25], [1.21, 1.94, 7.99], [6.97, 10.74, 6.44], [10.02, 4.38, 1.35], [8.44, 8.82, 2.41], [10.09, 1.9, 9.95], [10.17, 6.82, 10.29], [2.57, 9.0, 4.85], [2.82, 7.48, 10.36], [8.7, 0.26, 3.98], [7.72, 8.0, 4.87], [7.9, 2.45, 9.12]], "Sc": [[10.02, 3.25, 3.14], [8.59, 0.31, 9.39], [8.09, 9.04, 6.79], [8.73, 3.01, 0.26], [0.27, 0.75, 0.46], [4.53, 7.25, 8.5], [4.33, 8.5, 5.77], [6.51, 3.35, 7.68], [1.24, 8.68, 6.56], [0.91, 5.79, 8.98]], "Si": [[0.65, 0.43, 7.62], [4.35, 2.99, 5.25], [5.53, 0.63, 6.61], [3.06, 1.78, 0.09], [3.06, 5.13, 6.79], [6.6, 5.5, 10.42], [7.08, 6.72, 5.93]]}}, "density": {"method": "The volume that VASP's r²SCAN+rVV10 gave after the learned potential's quench.", "known_error": "It was 4% from the measured density (root mean square) in 45 oxide glasses and dense films.", "g_per_cm3": 7.26}, "thermal_conductivity": {"method": "Calculated by the harmonic theory of Allen and Feldman, in r²SCAN+rVV10 without spin, by our plane-wave PAW DFT code. That relaxed the cell's atoms again at its volume, to 0.003 eV/Å, and found its force constants by perturbation theory, at 500 eV and Γ. They were interpolated to 4×4×4 wavevectors, with the long-ranged forces of the Born charges. A mode's diffusivity sums its couplings to the others by the heat flux, and we gave that sum's delta function a Gaussian's standard deviation of 1.2 meV, which is four spacings of the lower half of the modes. The modes have Bose–Einstein statistics, and the structure is frozen at every temperature. Anharmonicity, the long free paths of sound waves, any electrons' heat and a film's interfaces are left out.", "known_error": "It usually reads low, and it failed its check on films. For about 55 bulk oxide glasses at room temperature, it gave a median 0.8 of the measured value, and 0.65 to 1.1 for eight in ten. About a quarter of those were measured as diffusivities, which we multiplied by our own heat capacities. For 19 oxide and nitride films the median was 0.8 too, but that range was 0.5 to 1.6, and it predicted the changes between one laboratory's films no better than assuming none. In–Zn and In–Ga–Zn oxides read 0.45 to 0.75, and no oxide of Hf or Zr could be checked. Other temperatures are nearly unchecked, and the cold values can be much lower still, as Si₃N₄'s was at 100 K.", "at_300_k_w_per_m_k": 0.788, "along_x_y_and_z_at_300_k_w_per_m_k": [0.791, 0.791, 0.781], "by_temperature_w_per_m_k": {"100 K": 0.358, "150 K": 0.515, "200 K": 0.635, "250 K": 0.724, "300 K": 0.788, "400 K": 0.869, "500 K": 0.915, "600 K": 0.942}}, "dielectric_response": {"method": "Perturbation theory in r²SCAN+rVV10 by our DFT code, on a shifted 2×2×2 mesh, with the ions' part from the harmonic modes at Γ. One soft mode can dominate that part in a cell.", "known_error": "These weren't themselves checked against measurements. In 356 oxide cells both constants were a median 2% above those of a method in VASP, whose static constant erred by about 25% against measured oxides. That one was 1.6 to 1.8 times too high for five of nine films with much La or Zr, and only 0.4 to 0.6 of the four highest measured constants, those of Nb₂O₅, SrTa₂O₆, LaLuO₃ and a bismuth borate.", "electronic_dielectric_constant": 5.41, "static_dielectric_constant": 24.0, "mean_born_charges_e": {"Al": 2.71, "Hf": 4.8, "N": -3.05, "O": -2.58, "Sc": 3.84, "Si": 3.22}}, "notes_on_the_results": {"remarks": ["1 of the 6 melts showed Bragg peaks at first, and ended amorphous only when cooled again, faster."]}, "run_times": ["r²SCAN+rVV10 relaxation, perturbation theory with a field and Allen–Feldman sums in our DFT code (104 atoms): 770 s on 16 vCPUs (AMD EPYC)."]}